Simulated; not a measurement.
{"formula": "Cu2ZnGeSe4", "space_group": "I-4", "property": "the band gap as a Kohn–Sham gap plus an explicit derivative discontinuity", "method": {"name": "the GLLB-SC potential, starting from the crystal as relaxed in r²SCAN", "program": "GPAW 26.7.0", "run_in": "GLLB-SC", "in_general": "Kuisma and colleagues' potential (2010) models exact exchange, and jumps when an electron is added. It runs self-consistently on the ground state's structure, in any antiferromagnetic order, without spin–orbit coupling. Against measured gaps (Tran and Blaha's list, 2017), at measured cells, ours err by 0.35 eV without bias for 29 common s–p semiconductors. They average 0.8 eV too high for 19 wide-gap insulators, and 0.9 too low for four copper(I) compounds. GPAW gives the levels and the discontinuity, and our own scripts find the band edges. Any check in JDFTx uses pseudopotentials from an atomic solver of our own, since it can't read GPAW's files."}, "values": {"band_gap_in_GLLB-SC_in_eV": 0.64, "excess_of_the_least_direct_gap_over_the_band_gap_in_GLLB-SC_in_eV": 0}, "structure": {"cell": {"a": 5.599, "c": 11.109}, "sites": [["Cu", "2a", 0, 0, 0], ["Cu", "2c", 0, 0.5, 0.25], ["Zn", "2b", 0, 0, 0.5], ["Ge", "2d", 0, 0.5, 0.75], ["Se", "8g", 0.2462, 0.2452, 0.1256]], "relaxed_in": "r²SCAN", "starting_structure": "a calculated one from the Open Quantum Materials Database"}, "notes_on_the_results": {"notes": ["Band gap in GLLB-SC, by GPAW, on the structure that r²SCAN gave: 0.64 eV, direct, at Γ.", "The Kohn–Sham levels lie 0.46 eV apart, and the derivative discontinuity raises the empty ones by 0.19 eV.", "Band gap in r²SCAN itself, by our DFT code in the ground state: 0.31 eV, direct, at Γ."]}, "run_times": {"this_calculation": ["GPAW, GLLB-SC ground state and band-edge search (8 atoms, 128 k-points): 66 s on 16 vCPUs (AMD EPYC)."]}}